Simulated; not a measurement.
{"material": "amorphous SiO₂/largely crystalline HfO₂ with an oxide layer of 50% Ca and 50% Mg", "family": "dipole layers between amorphous silica and largely crystalline hafnia", "design": {"dopant": "Mg", "codopant": "Ca", "share": 50}, "added_cations_1e14_per_cm2": {"Ca": 3.63, "Mg": 3.63}, "method": "Learned potentials made this structure. NEP89 quenched the two films, and PET-MAD relaxed them, and then, with every mass set to 25 u, melted the middle of the stack at 5000 K, held it at 3200 K for 4.5 ps, cooled it to 1400 K in 9 ps and then to 100 K, and relaxed it. r²SCAN at 500 eV (PAW, Γ point, dipole correction) then relaxed it for up to 12 steps, towards 0.12 eV/Å. Atoms tagged 0 stayed where the potentials put them, and those tagged 2 moved as one body. The undoped stacks' and crystalline oxides' values were calculated beforehand in the DFT code, with the same PAW files. A threshold shift is the vacuum step of a blank, which is the same stack with a layer of HfO₂, less this stack's.", "check_against_measurements": "This method missed its check: for six elements, differences between mean shifts were 0.32 V off, where 0.25 was allowed and predicting no change gives 0.44. That supports a large change's direction, and not its size. The other quantities are unchecked. No measured shift was compared for Ca.", "limits": "There is no silicon channel, gate metal or fixed charge, and the layer was put at the interface by hand. The potentials have no explicit long-range electrostatics. PET-MAD's energies favour large dipoles more than r²SCAN's do, so it probably exaggerates differences between layers. The slab's free faces can set its gap. The melt's height is fixed by an assumed volume for each oxide, which the added thickness mostly repeats.", "note": "This is one small glass. Its step scatters from glass to glass by 0.6 to 1.2 V, depending on the layer, so only the mean of many is a prediction. A state's shares are as the DFT code divides it among the atoms, and another division would give other shares.", "zero_of_the_shifts": "The blank only adds HfO₂ to HfO₂, which should shift nothing, yet its vacuum step lies 0.26 ± 0.05 V from that of the stack with no layer, for an unknown cause. So the zero of these shifts is unsure by about that much, and those from the blank were mostly more negative than the measured ones.", "threshold_shift_of_all_cells_V": {"mean": -0.598, "standard_error": 0.076, "cells": 128, "mean_from_the_stack_with_no_layer": -0.333}, "r2SCAN": {"vacuum_step_hafnia_less_silica_eV": 0.019, "slab_gap_eV": 3.269, "highest_filled_state_shares": {"O": 0.93, "Si": 0.0, "Hf": 0.0, "Mg": 0.02, "Ca": 0.05}, "lowest_empty_state_shares": {"O": 0.64, "Si": 0.33, "Hf": 0.0, "Mg": 0.01, "Ca": 0.01}, "threshold_shift_V": -1.645, "largest_force_left_eV_per_angstrom": 0.098, "dopants": {"Ca": {"effective_coordination_number": 4.58, "oxygen_bond_angstrom": 2.313, "share_of_its_oxygens_on_Si": 0.67, "share_of_its_oxygens_on_Hf": 0.56}, "Mg": {"effective_coordination_number": 4.04, "oxygen_bond_angstrom": 2.007, "share_of_its_oxygens_on_Si": 0.4, "share_of_its_oxygens_on_Hf": 0.73}}, "Si_O_Si_bridges": 39, "oxygens_on_one_Si": 17, "O_O_bonds": 0}, "structure_from_the_learned_potentials": {"cell_angstrom": [10.5, 10.5, 29.0], "elements": "O O O Si O Si Si Si O O O O O O Si O Si Si O O O O O O Si O Si O O Si Si Si O Si O O O Si Si O O O O O O O O Si O O O Si O Si O O O O O O Si O Si O Si O Si O Si O Si O O O O O O O Hf O O O O O O Hf Hf Hf O Hf O Hf O O Hf O O O O O O O O O O Hf O O Hf O O O O Hf O Hf Hf O O O O Hf O Hf O O Hf O O O Hf Hf O O Hf Hf Hf Hf O Hf Hf O O Hf O O O O Mg Ca O Ca O Mg Ca Ca O Mg O Mg", "tags": "1010001111111110011110001100010101011111001110111010111000000010011100001121121121221222111112221212112112221122111122222121122111112122222122211111111111111111", "positions_angstrom": [[9.97, 5.716, 14.255], [4.009, 0.845, 6.024], [4.292, 1.608, 13.658], [4.506, 9.771, 6.138], [3.148, 3.468, 6.491], [2.521, 4.906, 7.087], [3.542, 5.265, 10.097], [8.35, 3.066, 9.199], [3.522, 9.218, 11.534], [9.578, 8.035, 10.493], [7.717, 4.099, 13.007], [0.8, 0.451, 12.608], [3.37, 6.795, 10.591], [5.324, 4.691, 14.677], [8.145, 0.653, 15.075], [4.399, 2.02, 8.384], [7.486, 9.611, 6.33], [5.461, 2.477, 9.462], [8.65, 9.836, 19.059], [5.311, 2.238, 10.956], [9.18, 1.126, 13.928], [7.993, 0.663, 6.188], [10.472, 0.589, 6.573], [8.596, 8.468, 5.916], [5.168, 9.235, 11.547], [7.556, 6.331, 10.59], [9.773, 7.464, 6.471], [3.448, 8.718, 5.427], [9.188, 4.302, 8.601], [5.428, 0.554, 14.068], [3.411, 1.947, 7.086], [8.895, 6.832, 11.341], [0.634, 7.739, 5.582], [8.965, 3.926, 12.059], [2.069, 1.305, 7.744], [5.747, 10.101, 12.763], [1.549, 7.561, 12.418], [9.125, 7.107, 14.306], [2.472, 7.987, 11.18], [6.755, 3.119, 8.787], [2.666, 6.396, 6.379], [0.243, 10.16, 8.969], [5.667, 7.683, 11.682], [2.762, 4.314, 11.079], [10.3, 3.122, 12.642], [9.349, 5.873, 6.399], [5.742, 9.801, 10.105], [4.362, 3.822, 17.963], [1.576, 8.292, 9.885], [8.902, 1.745, 8.467], [6.744, 1.406, 14.6], [9.834, 4.478, 7.112], [5.21, 5.189, 10.408], [0.081, 1.665, 13.388], [8.52, 3.035, 10.772], [1.863, 9.152, 7.267], [10.144, 7.732, 8.048], [6.03, 9.548, 5.557], [9.42, 3.087, 6.307], [0.948, 4.583, 7.261], [9.185, 1.55, 6.867], [3.348, 5.159, 8.444], [5.982, 6.646, 10.462], [7.209, 9.273, 7.893], [2.166, 7.961, 6.153], [8.757, 1.072, 16.5], [0.101, 8.573, 9.354], [9.677, 5.378, 11.532], [1.078, 0.036, 7.629], [4.611, 9.432, 7.736], [5.838, 8.989, 8.691], [5.655, 7.423, 9.079], [1.224, 2.015, 14.535], [5.872, 4.329, 20.011], [1.688, 4.311, 23.52], [3.484, 3.043, 16.788], [0.405, 7.799, 19.933], [4.127, 0.802, 23.57], [1.594, 3.291, 16.091], [10.283, 6.38, 17.87], [1.724, 2.564, 21.564], [1.96, 4.8, 14.862], [1.687, 0.811, 23.517], [6.94, 7.805, 23.521], [0.52, 0.806, 19.934], [5.565, 4.305, 22.047], [0.317, 4.308, 22.045], [8.233, 6.054, 23.145], [0.53, 4.296, 19.882], [6.958, 2.703, 19.467], [1.669, 4.968, 17.528], [1.542, 6.201, 19.298], [3.382, 3.791, 19.257], [4.13, 4.304, 23.571], [5.565, 0.803, 22.048], [9.378, 0.807, 23.573], [10.306, 8.027, 14.968], [1.726, 9.556, 21.563], [8.692, 7.528, 12.791], [9.381, 4.306, 23.57], [2.449, 7.062, 15.916], [0.456, 9.555, 17.875], [9.696, 2.559, 21.755], [2.392, 9.649, 14.402], [7.918, 4.802, 18.502], [8.231, 9.554, 23.146], [9.701, 9.559, 21.757], [4.448, 2.554, 21.757], [6.773, 9.448, 19.391], [6.086, 0.857, 19.836], [6.975, 6.056, 21.562], [9.699, 6.056, 21.752], [2.832, 7.625, 19.128], [6.395, 6.048, 19.048], [6.131, 9.789, 17.58], [0.703, 6.135, 15.941], [8.23, 2.556, 23.148], [4.45, 9.553, 21.755], [6.976, 9.55, 21.564], [6.94, 4.308, 23.518], [1.689, 7.805, 23.514], [3.402, 8.8, 15.808], [1.726, 6.053, 21.558], [9.838, 0.71, 18.18], [0.788, 2.327, 17.823], [4.45, 6.054, 21.755], [0.314, 0.809, 22.047], [3.084, 0.797, 19.394], [3.065, 9.711, 17.463], [5.747, 7.767, 19.938], [1.987, 9.475, 19.21], [1.965, 2.371, 19.542], [9.381, 7.804, 23.567], [8.841, 2.441, 18.896], [0.317, 7.805, 22.042], [5.568, 7.803, 22.048], [2.981, 6.053, 23.143], [2.98, 2.555, 23.146], [4.13, 7.803, 23.571], [9.831, 4.206, 18.203], [2.981, 9.552, 23.145], [6.973, 2.554, 21.565], [6.937, 0.804, 23.518], [6.721, 8.412, 16.211], [7.849, 6.885, 15.278], [5.672, 2.818, 17.926], [10.106, 4.106, 16.246], [7.833, 9.579, 15.036], [9.559, 8.12, 18.474], [5.322, 3.588, 12.81], [5.041, 7.527, 15.794], [7.419, 4.59, 15.171], [7.493, 7.597, 18.036], [4.112, 5.755, 15.702], [4.576, 0.847, 17.525], [1.304, 5.149, 12.68], [4.929, 5.353, 17.697], [2.572, 0.799, 13.482], [4.998, 10.112, 15.312], [0.799, 9.031, 13.539]]}, "structure_after_r2SCAN": {"cell_angstrom": [10.5, 10.5, 29.0], "elements": "O O O Si O Si Si Si O O O O O O Si O Si Si O O O O O O Si O Si O O Si Si Si O Si O O O Si Si O O O O O O O O Si O O O Si O Si O O O O O O Si O Si O Si O Si O Si O Si O O O O O O O Hf O O O O O O Hf Hf Hf O Hf O Hf O O Hf O O O O O O O O O O Hf O O Hf O O O O Hf O Hf Hf O O O O Hf O Hf O O Hf O O O Hf Hf O O Hf Hf Hf Hf O Hf Hf O O Hf O O O O Mg Ca O Ca O Mg Ca Ca O Mg O Mg", "tags": "1010001111111110011110001100010101011111001110111010111000000010011100001121121121221222111112221212112112221122111122222121122111112122222122211111111111111111", "positions_angstrom": [[10.02, 5.715, 14.212], [4.009, 0.845, 6.024], [4.31, 1.638, 13.618], [4.506, 9.771, 6.138], [3.148, 3.468, 6.491], [2.521, 4.906, 7.087], [3.55, 5.251, 10.099], [8.348, 3.067, 9.196], [3.528, 9.208, 11.493], [9.588, 8.03, 10.49], [7.734, 4.114, 13.002], [0.826, 0.464, 12.541], [3.357, 6.772, 10.596], [5.346, 4.698, 14.646], [8.161, 0.641, 15.034], [4.399, 2.02, 8.384], [7.486, 9.611, 6.33], [5.47, 2.475, 9.452], [8.674, 9.816, 18.996], [5.335, 2.234, 10.944], [9.207, 1.09, 13.886], [7.993, 0.663, 6.188], [10.472, 0.589, 6.573], [8.596, 8.468, 5.916], [5.171, 9.236, 11.541], [7.562, 6.337, 10.574], [9.773, 7.464, 6.471], [3.448, 8.718, 5.427], [9.188, 4.302, 8.601], [5.434, 0.582, 14.052], [3.411, 1.947, 7.086], [8.903, 6.823, 11.333], [0.634, 7.739, 5.582], [8.974, 3.927, 12.05], [2.069, 1.305, 7.744], [5.735, 10.105, 12.755], [1.543, 7.565, 12.394], [9.15, 7.09, 14.288], [2.472, 7.982, 11.162], [6.759, 3.114, 8.761], [2.666, 6.396, 6.379], [0.243, 10.16, 8.969], [5.666, 7.68, 11.682], [2.785, 4.276, 11.07], [10.306, 3.117, 12.611], [9.349, 5.873, 6.399], [5.755, 9.797, 10.102], [4.404, 3.775, 17.9], [1.588, 8.279, 9.853], [8.902, 1.745, 8.467], [6.772, 1.41, 14.55], [9.834, 4.478, 7.112], [5.216, 5.197, 10.401], [0.098, 1.655, 13.345], [8.508, 3.038, 10.766], [1.863, 9.152, 7.267], [10.144, 7.732, 8.048], [6.03, 9.548, 5.557], [9.42, 3.087, 6.307], [0.948, 4.583, 7.261], [9.185, 1.55, 6.867], [3.348, 5.159, 8.444], [5.988, 6.648, 10.463], [7.209, 9.273, 7.893], [2.166, 7.961, 6.153], [8.776, 1.07, 16.454], [0.104, 8.573, 9.356], [9.686, 5.368, 11.502], [1.078, 0.036, 7.629], [4.611, 9.432, 7.736], [5.838, 8.989, 8.691], [5.655, 7.423, 9.079], [1.235, 2.006, 14.492], [5.902, 4.284, 19.963], [1.72, 4.264, 23.477], [3.527, 2.997, 16.728], [0.422, 7.765, 19.884], [4.159, 0.755, 23.527], [1.637, 3.275, 16.05], [10.324, 6.34, 17.825], [1.756, 2.517, 21.52], [1.999, 4.782, 14.815], [1.719, 0.764, 23.473], [6.972, 7.758, 23.478], [0.542, 0.762, 19.879], [5.597, 4.258, 22.004], [0.349, 4.261, 22.001], [8.265, 6.007, 23.101], [0.565, 4.255, 19.828], [6.982, 2.654, 19.426], [1.749, 4.964, 17.463], [1.568, 6.164, 19.257], [3.428, 3.716, 19.198], [4.162, 4.257, 23.528], [5.597, 0.756, 22.005], [9.41, 0.76, 23.529], [10.312, 8.031, 14.947], [1.758, 9.509, 21.519], [8.689, 7.507, 12.779], [9.413, 4.259, 23.527], [2.463, 7.077, 15.836], [0.472, 9.522, 17.814], [9.728, 2.512, 21.711], [2.43, 9.659, 14.336], [7.943, 4.765, 18.44], [8.263, 9.507, 23.103], [9.733, 9.512, 21.714], [4.48, 2.507, 21.714], [6.809, 9.406, 19.354], [6.106, 0.815, 19.786], [7.007, 6.009, 21.518], [9.731, 6.009, 21.708], [2.853, 7.589, 19.105], [6.424, 6.001, 19.013], [6.132, 9.735, 17.555], [0.741, 6.123, 15.912], [8.262, 2.509, 23.104], [4.482, 9.506, 21.711], [7.008, 9.503, 21.52], [6.972, 4.261, 23.474], [1.721, 7.758, 23.471], [3.431, 8.805, 15.75], [1.758, 6.006, 21.515], [9.872, 0.68, 18.125], [0.823, 2.305, 17.774], [4.482, 6.007, 21.711], [0.346, 0.762, 22.004], [3.1, 0.748, 19.372], [3.064, 9.668, 17.422], [5.787, 7.716, 19.896], [1.994, 9.436, 19.17], [1.991, 2.328, 19.505], [9.413, 7.757, 23.524], [8.869, 2.402, 18.861], [0.349, 7.758, 21.999], [5.6, 7.756, 22.004], [3.013, 6.006, 23.1], [3.012, 2.508, 23.102], [4.162, 7.756, 23.528], [9.848, 4.16, 18.163], [3.013, 9.505, 23.102], [7.005, 2.507, 21.521], [6.969, 0.758, 23.474], [6.756, 8.378, 16.189], [7.884, 6.84, 15.261], [5.719, 2.777, 17.87], [10.157, 4.097, 16.21], [7.84, 9.569, 15.008], [9.592, 8.087, 18.414], [5.337, 3.6, 12.799], [5.071, 7.53, 15.734], [7.412, 4.563, 15.189], [7.527, 7.561, 17.995], [4.134, 5.759, 15.66], [4.59, 0.801, 17.535], [1.323, 5.14, 12.662], [4.968, 5.307, 17.642], [2.594, 0.816, 13.428], [4.999, 10.159, 15.3], [0.818, 9.04, 13.532]]}, "run_times": ["melt and quench of 2 cells with the learned potential PET-MAD, 64 runs (160 atoms): 2,110 to 10,808 s each on 4 vCPUs (AMD EPYC, Intel Xeon).", "r²SCAN relaxation, 128 runs (160 atoms): 82 to 822 s each on 16 vCPUs (AMD EPYC, Intel Xeon).", "HSE06 single point, 4 runs (160 atoms): 378 to 899 s each on 16 vCPUs (AMD EPYC, Intel Xeon)."]}